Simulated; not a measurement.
{"formula": "Zr2Pd4Zn3", "space_group": "C2/m", "property": "optical response and colour of a metal", "method": {"name": "r²SCAN", "program": "dft", "known_error": "In our tests on 21 metals, its reflectance near 633 nm missed the measured one by 4 percentage points in the median, but by 19 to 28 in copper, TiN and AuAl₂, and in an earlier test by 38 in VN."}, "notes": ["The spectrum is that of independent particles, without local fields or spin–orbit coupling. The free electrons' damping isn't calculated, but taken as 0.1 eV. The transitions between bands are smeared by 0.1 eV, and their lifetimes, which would smooth peaks and dips, are left out.", "A reflectance is a flat surface's at normal incidence, and the colour is that of its mirror reflection in daylight. They and ε are means over polarisations. The film is free-standing and has that mean ε, and the sunlight is AM1.5G. The sphere is far smaller than the wavelength, and a value for a range is a mean over photon energy.", "The lowest plasmon is taken as the first energy at which ε₁ rises through zero with an ε₂ under 2, or under 5 if that zero is sharp. The strongest peak of energy loss can lie far higher. Over 8 eV ε₁ often grazes zero, so the plasmon can be many eV wide, and another zero could have counted. Its energy hasn't been tested against measurement."], "values": {"unscreened_plasma_energy_of_free_electrons_eV": 3.26, "least_unscreened_plasma_energy_over_polarisations_eV": 2.3, "polarisation_of_plasmon_and_onset": "in the direction in which the crystal conducts best", "lowest_plasmon_eV": 12.76, "interband_onset_eV": null, "reflectance_percent": {"450 nm": 48, "550 nm": 51, "633 nm": 53, "650 nm": 54}, "permittivity_at_633_nm": {"ε1": -0.31, "ε2": 19}, "interband_ε2": {"0.5 eV": 52, "0.75 eV": 42, "1 eV": 36, "1.25 eV": 33, "1.5 eV": 31, "2 eV": 18, "3 eV": 15, "5 eV": 10}, "plasmonic_quality_−ε1/ε2_at_633_nm": 0.02, "colour_CIELAB": {"L*": 77, "a*": 1, "b*": 3, "C*": 3}, "sunlight_absorbed_by_an_opaque_piece_percent": 43, "daylight_through_a_10_nm_film_percent": 25, "width_of_hyperbolic_range_eV": 0.0, "absorption_of_a_small_sphere_in_water_um2_per_um3": {"400 to 700 nm": 14, "700 to 1350 nm": 4.5}, "mean_interband_ε2_from_800_to_2500_nm": 38}, "structure": {"cell": {"a": 8.709, "b": 4.039, "c": 8.485, "beta": 107.11}, "sites": [["Zr", "4i", 0.3194, 0, 0.7751], ["Pd", "4i", 0.0222, 0, 0.3391], ["Pd", "4i", 0.3425, 0, 0.1097], ["Zn", "2a", 0, 0, 0], ["Zn", "4i", 0.3505, 0, 0.4417]], "relaxed_in": "r²SCAN", "starting_structure": "a calculated one from the Alexandria database"}, "ground_state": {"method": "r²SCAN", "program": "dft", "energy_above_hull_meV_per_atom": 27, "magnetic_order": "none"}, "notes_on_the_results": {"notes": ["The free electrons' plasma energy is 3.26 eV (3.8 along b, 3.5 at 32° from c and 2.3 at 49° from a). The plasmon is given for light polarised in the direction in which the crystal conducts best. That polarisation's ε₁ first rises through zero at 1.17 eV, but with an ε₂ of 32 that is too damped to count as a plasmon. The lowest zero that is sharp, or has little loss, is the plasmon at 12.76 eV.", "For light polarised in the direction in which the crystal conducts best, the ε₂ of the transitions between bands is already over 1 at 0.3 eV, the lowest energy that is looked at, so no onset is given. A clear window, in which it stays under 1 just above the plasmon, is looked for only where the plasmon lies under 5 eV.", "At 633 nm, by axis, ε is −2.6 + 20i along b, −2.3 + 19i nearly perpendicular to the bc plane and 3.9 + 18i at 6° from c. Depending on the polarisation, the reflectance runs from 49 to 56%, a contrast of 7 points.", "The absorption of a small sphere of it in water has no strong, clear peak between 0.5 and 5 eV, but rises to 51 μm² per μm³ by 5 eV. The sphere's plasmon needs ε₁ near −3.5 and a small ε₂.", "From 2.69 eV to 4.26 eV, ε₁ is negative for one polarisation and positive for another, and that is the widest of several such stretches. But to count as hyperbolic it has to be larger in size than ε₂ in both, and no such range is 0.05 eV wide. Within that stretch it comes nearest at 3.00 eV, where ε is −3.4 + 16i at 47° from c and 4.4 + 14i at 30° from a."]}, "run_times": {"this_property": ["r²SCAN single point with independent-particle optics (9 atoms, 480 k-points, 240-point k-mesh for the optics, 141 bands, k·p interpolation between the k-points): 60 s on 16 vCPUs (AMD EPYC)."]}}